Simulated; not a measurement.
{"formula": "CeIrI", "space_group": "P-3m1", "property": "altermagnetism and spin splitting", "method": {"name": "r²SCAN+rVV10", "program": "dft", "known_error": "Its classing of a given order agreed with a second analysis for all 137 antiferromagnets in our tests, so it is as sure as the calculated order and structure."}, "notes": ["These values belong to the calculated collinear order, which may well not be the real one, and another order would have others.", "The values leave out spin–orbit coupling.", "The remaining notes are on the crystal's structure and ground state.", "r²SCAN leaves the 4f electron of trivalent Ce at the Fermi level, which can make an insulator a metal. A partly filled 4f shell has several states in r²SCAN, and a calculation can end in one that is up to 0.1 eV per atom above the lowest.", "Without a U, r²SCAN+rVV10 can turn an insulating oxide or halide with moments into a metal.", "r²SCAN+rVV10 can give a metal moments that are too large, or that the real one lacks, and can choose the wrong order."], "caution": "The crystal's structure or ground state is in some doubt; see the notes after the results.", "values": {"is_altermagnet": false, "largest_spin_moment_within_a_sphere_μB": 0.99}, "structure": {"cell": {"a": 4.338, "c": 11.415}, "sites": [["Ce", "2c", 0, 0, 0.1644], ["Ir", "2d", "1/3", "2/3", 0.0036], ["I", "2d", "1/3", "2/3", 0.6479]], "relaxed_in": "r²SCAN+rVV10", "starting_structure": "a calculated one, made by putting other elements into a structure from the Materials Project or the Crystallography Open Database and relaxing it with the learned potential PET-OMat"}, "ground_state": {"method": "r²SCAN+rVV10", "program": "dft", "energy_above_hull_meV_per_atom": 18, "magnetic_order": "antiferromagnetic", "kind_of_order_is_decided_in_this_method": false}, "notes_on_the_results": {"notes": ["In the calculated order, spins are parallel out to 7.51 Å, and opposed in all of the Ce–Ce pairs at 7.66 Å and in none at 8.40 Å. The real crystal's pattern can be another.", "It isn't an altermagnet, since a translation takes one spin's atoms to the other's, which makes the two spins' bands the same at every k-point. None of the orders that were searched is one.", "The remaining notes are on the crystal's structure and ground state.", "The magnetic order is undecided, since the states that were compared may fill their orbitals differently.", "Spin–orbit coupling takes the ground state's density of states at the Fermi level from 0.38 to 0.59 per eV per atom. So large a change may come from a sharp peak, and is then unreliable."]}}